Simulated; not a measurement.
{"step": "CHCCHCC* → CHCC* + CHC*", "covered_by": "O*, 6 in the cell, or 6.6 a nm²", "face": "CoAl(110)", "about": "Part of a network of reactions for the thermal atomic layer deposition of CoAl on itself. The slab was cut from the crystal at rev-vdW-DF2's lattice (a = 2.839 Å), and is 6.2 Å thick, with its lowest 50% of atoms held and Al and Co outermost. It's the face that NiAl and RhAl have lowest in rev-vdW-DF2, and its surface energy is 5% above that of CoAl's own lowest, (210), at the middle of the film's range of chemical potentials. In rev-vdW-DF2's tests of this slab with Cl, CO and an adatom, a finer k-mesh than the energies' moved an energy of adsorption by up to 0.02 eV (0.8%), a wider cell (where the site was the same) by 0.006 eV (0.3%), and more held layers by 0.04 eV (1.9%), where the percentages are of those energies' mean size. The clean slab has no moment in rev-vdW-DF2, but r²SCAN+rVV10 has a magnetic state that is 41 meV an atom lower, which isn't used.", "method": "Plane-wave PAW DFT in our DFT code. rev-vdW-DF2 made the structures and vibrations, from starts that learned potentials proposed, and r²SCAN+rVV10, optB88-vdW and RPBE are single points on those structures. optB88-vdW is close kin to rev-vdW-DF2, so their agreement shows little. RPBE has no dispersion, so it binds large fragments too weakly, to the slab and to each other. A star marks what is adsorbed. Energies are electronic, with no zero-point energy unless they say so. PET-MAD ran with D3 dispersion. The slab is Al32Co32, with its lowest 32 atoms held, in a cell of 0.91 nm² by 22.5 Å, with a dipole correction. Its k-mesh is 2×2 shifted for structures and 3×3 shifted for energies, which are extrapolated from a Gaussian smearing of 0.2 eV. Each energy had a search for lower electronic states. rev-vdW-DF2's also tested for a magnet, and the other methods have spin only where it found one. In a bond or a structure the slab's atoms are marked (s) and the layer's (l), and z is from the slab's highest atom under the layer alone. Atoms count as bonded within 1.22 times the sum of their covalent radii plus 0.1 Å, and hollows of different stacking aren't told apart. Wavenumbers are with the slab held still, so by the reduced mass the stretch of a bond to one of its atoms is too low, by up to about half where that atom is much the lighter. The layer is held still too, so the stretch of a heavy atom's bond to one of its light atoms can be several times too low. The layer's copies are spectators, and whatever the equation names is added to them. Every structure has that same count, which stay whole on the slab but are arranged anew, and its energy is taken against the layer alone, as its own search arranged it, which needn't be the lowest way. What is added can squeeze the spectators into the rest of a small cell, which can cost more than on a wide face at this coverage. Only a metal atom that is added, bare or in a complex, may bond to spectators, and not if one of its ligands is their like. Any other bond to one counts as another species, and so as another step. Whether such a layer would form, or last at a process's temperature, isn't tested here. Each reactant and product is at its lowest found, in a cell of its own with the whole layer.", "the_layer_alone_in_rev-vdW-DF2": {"copies_by_their_bonds": {"O to 2 Al and 1 Co": 6}}, "search": "The learned potential PET-MAD began 18 scans and 40 guesses with the bonds half made, tried tops in 64 further arrangements of the spectators, and refined the lowest. DFT tried 1 of its lowest paths, and a lower one may exist. Moves between sites, of the spectators too, are taken to be faster than the step.", "known_errors": ["Against 15 barriers of small molecules on Ru, Rh, Ir and NiAl, derived from measurements (three are those of functionals that match molecular beams, one of them RPBE), the mean absolute error was 0.41 eV (46% of the mean size) in rev-vdW-DF2, 0.50 (55%) in r²SCAN+rVV10, 0.35 (39%) in optB88-vdW and 0.16 (18%) in RPBE. On average rev-vdW-DF2 put the 7 from the gas 0.56 eV (77%) too low, the 5 splittings on the surface 0.29 eV (31%) too low and the 3 recombinations 0.28 eV (22%) too high. In rev-vdW-DF2, 29 differences between them of over 0.2 eV (0.87 on average) were 58% off, and 86% had the right sign. So rev-vdW-DF2 missed our pass mark (0.2 eV and 25%, with differences under 50% off and 85% right in sign). RPBE met it. Trends between faces are barely tested. No measured case had a halogen, a precursor or a large ligand, or was on Mo or a silicide.", "That check is of clean faces. Among spectators only two values were checked, water's binding among O on Ru and CO's barrier to burning among O on Rh (with 0.44 of a layer, against the measured 0.5), and the mean absolute error was 0.18 eV (20% of the mean size) in rev-vdW-DF2, 0.33 (37%) in r²SCAN+rVV10, 0.18 (21%) in optB88-vdW and 0.27 (30%) in RPBE. These are too few for a pass.", "A lower arrangement may exist. A fragment that is no step's reactant has seldom had such a start.", "Of 161 random states and tops on covered faces, a search twice as long from another seed found one lower by over 0.1 eV for 29 (18%), by 1.12 eV at most, and only a higher one for 25. It found one for 1 of the 2 that had none.", "In 14 random cases with no spin in the narrower cells, VASP's r²SCAN+rVV10 gave the saddles' heights over their two ends within 0.008 eV of this program's on average (1.0% of their mean size), and 0.04 eV at worst."], "outcome": "On the lowest proposed path DFT found no saddle, and its start relaxed straight to the products. The top is no stationary point: DFT relaxed it with its reacting coordinates held where PET-MAD's path was highest, and with springs on any other bond within the adsorbate that was about to part.", "top_above_the_reactants_eV": {"covered": {"rev-vdW-DF2": 1.41, "r²SCAN+rVV10": 1.55, "optB88-vdW": 1.33, "RPBE": 1.3, "range": "0.25 eV, 18% of their mean size (0.22 eV without RPBE)"}, "clean": {"rev-vdW-DF2": 1.64, "r²SCAN+rVV10": 1.66, "optB88-vdW": 1.63, "RPBE": 1.71}}, "top_above_the_products_eV": {"covered": {"rev-vdW-DF2": 1.78, "r²SCAN+rVV10": 2.03, "optB88-vdW": 1.7, "RPBE": 1.83, "range": "0.33 eV, 18% of their mean size (0.33 eV without RPBE)"}, "clean": {"rev-vdW-DF2": 0.79, "r²SCAN+rVV10": 0.81, "optB88-vdW": 0.84, "RPBE": 0.72}}, "reaction_energy_eV": {"covered": {"rev-vdW-DF2": -0.38, "r²SCAN+rVV10": -0.48, "optB88-vdW": -0.38, "RPBE": -0.53, "range": "0.15 eV, 34% of their mean size (0.10 eV without RPBE)", "signs": "agree"}, "clean": {"rev-vdW-DF2": 0.85, "r²SCAN+rVV10": 0.85, "optB88-vdW": 0.79, "RPBE": 0.99}}, "rates": {"about": "By transition-state theory, at kT/h over the highest in free energy of the top and the two sides, with no tunnelling, diffusion or count of equivalent paths. Where two fragments meet, a constant is per site, and is to be multiplied by both coverages. The adsorbate's atoms vibrate harmonically on a rigid slab, with imaginary modes and those under 50 cm⁻¹ raised to that, which understates the entropy of what is loosely bound. They leave out the layer's own vibrations and the entropy of its arrangements.", "°C": [200, 300, 400], "forward": {"rev-vdW-DF2_zero_point_change_to_the_top_eV": -0.11, "rev-vdW-DF2_prefactor_over_the_top_at_300_°C_per_s": "3.0e+13", "log10_rate_constant_per_s": {"rev-vdW-DF2": [-0.4, 2.1, 3.9], "r²SCAN+rVV10": [-1.9, 0.8, 2.8], "optB88-vdW": [0.4, 2.8, 4.5], "RPBE": [0.7, 3.0, 4.7], "range": [2.6, 2.2, 1.9], "range_without_RPBE": [2.3, 2.0, 1.7]}}, "backward": {"rev-vdW-DF2_zero_point_change_to_the_top_eV": -0.03, "rev-vdW-DF2_prefactor_over_the_top_at_300_°C_per_s": "1.3e+13", "log10_rate_constant_per_s": {"rev-vdW-DF2": [-5.7, -2.3, 0.0], "r²SCAN+rVV10": [-8.3, -4.5, -1.8], "optB88-vdW": [-4.8, -1.6, 0.6], "RPBE": [-6.2, -2.8, -0.3], "range": [3.5, 2.9, 2.4], "range_without_RPBE": [3.5, 2.9, 2.4]}}}, "in_rev-vdW-DF2": {"apart": {"CHCCHCC*": "C to 2 Al and 2 Co; C to 1 Al and 1 Co (×2); C to 1 Al and 2 Co", "CHC*": "C to 2 Al and 2 Co; C to 1 Al and 1 Co", "CHCC*": "C to 2 Al and 2 Co; C to 2 Al and 1 Co (×2)"}, "along_the_path": {"top": {"eV_against_the_top_on_the_structures_mesh": 0.0, "parting_C3–C5_Å": 2.72, "bonded": "C to 2 Al and 2 Co (×2); C to 1 Al and 1 Co; C to 1 Al; C to 1 Co"}, "after": {"eV_against_the_top_on_the_structures_mesh": -0.2, "parting_C3–C5_Å": 2.41, "bonded": "C to 2 Al and 2 Co; C to 2 Al and 1 Co (×2); C to 1 Al and 2 Co; C to 1 Co"}}, "at_the_top": {"bonds_to_the_slab_Å": {"C1–Co(s)": [1.83, 1.97], "C1–Al(s)": [2.25, 2.27], "C2–Co(s)": [2.17], "C2–Al(s)": [2.26], "C3–Al(s)": [2.04], "C5–Co(s)": [1.84, 1.98], "C5–Al(s)": [2.14, 2.5], "C6–Co(s)": [1.91]}, "own_bonds_Å": {"C1–C2": 1.34, "C2–C3": 1.34, "C3–H4": 1.09, "C5–C6": 1.32, "C6–H7": 1.09}, "bader_charge_e": -2.5, "bader_charges_e": {"C1": -0.75, "C2": -0.49, "C3": -0.44, "H4": 0.11, "C5": -0.78, "C6": -0.3, "H7": 0.15}, "work_function_eV": {"the_layer_alone": 5.72, "with_it": 5.36}, "moment_of_the_cell_μB": {"the_layer_alone": 0.0, "with_it": 1.86}, "wavenumbers_cm-1": "43i 140 190 268 310 328 365 431 444 453 484 497 646 660 812 936 1094 1480 1619 3072 3148", "sum_of_the_atoms_moments_without_their_signs_μB": {"about": "Some moments are opposed, so a change in the cell's moment may be one of their order.", "the_layer_alone": 4.4, "with_it": 2.2}, "to_the_nearest_spectators_Å": ["C3–O(l) 2.88", "C6–O(l) 2.96", "C5–O(l) 3.10"], "structure_Å": "C1 0.00 0.00 0.76; C2 -1.20 -0.31 1.27; C3 -2.52 -0.30 1.49; H4 -3.04 -0.05 2.42; C5 -3.27 2.23 0.82; C6 -2.39 3.07 1.33; H7 -2.00 3.51 2.25; Al(s) 1.72 -1.34 0.15; Al(s) -1.55 1.01 -0.52; Co(s) -0.66 -1.25 -0.62; Co(s) 0.83 0.94 -0.57; Al(s) -3.15 -1.25 -0.21; Al(s) -4.94 3.30 0.03; Co(s) -2.32 3.27 -0.56; Co(s) -3.89 1.07 -0.47; O(l) -4.02 -2.59 0.58; O(l) -4.65 4.90 0.76; O(l) -6.36 2.49 0.77"}}, "doubts": ["Some of these results are doubtful; see the notes after them."], "notes_on_the_results": {"doubts": ["CHC* has a moment, but r²SCAN+rVV10 would make the whole slab a magnet. So that method ran without spin, and its energy includes rev-vdW-DF2's change with spin, of -0.05 eV.", "CHCC* has a moment, but r²SCAN+rVV10 would make the whole slab a magnet. So that method ran without spin, and its energy includes rev-vdW-DF2's change with spin, of -0.04 eV.", "The top has a moment, but r²SCAN+rVV10 would make the whole slab a magnet. So that method ran without spin, and its energy includes rev-vdW-DF2's change with spin, of -0.02 eV.", "The layer alone has a moment, but r²SCAN+rVV10 would make the whole slab a magnet. So that method ran without spin, and its energy includes rev-vdW-DF2's change with spin, of -0.03 eV."]}, "run_times": ["a search for a fragment's layers with the learned potential PET-MAD (80 atoms): 2,320 s on 16 vCPUs (AMD EPYC).", "anneals by molecular dynamics, and relaxations with a learned potential, and not DFT (70 atoms): 84 s on one shared H100.", "relaxations with a learned potential, and not DFT (70 atoms): 1 s on one shared H100.", "rev-vdW-DF2 relaxation of a slab in our DFT code, 5 runs (70 atoms): 44 to 75 s each on 16 vCPUs (AMD EPYC, Intel Xeon).", "rev-vdW-DF2 single point on a slab in our DFT code, with a search for lower electronic states, 5 runs (70 to 77 atoms): 15 to 1,188 s each on 16 vCPUs (AMD EPYC, Intel Xeon).", "a search for a fragment's poses with the learned potential PET-MAD (71 atoms): 473 s on 16 vCPUs (AMD EPYC).", "a search for a step's saddles with the learned potential PET-MAD, 2 runs (71 to 77 atoms): 495 to 1,190 s each on 16 vCPUs (AMD EPYC, Intel Xeon).", "a search for a fragment's poses among spectators with the learned potential PET-MAD (77 atoms): 293 s on 16 vCPUs (AMD EPYC).", "rev-vdW-DF2 search for a saddle and its ends in our DFT code, with the learned potential PET-MAD choosing the steps (77 atoms): 759 s on 16 vCPUs (Intel Xeon).", "r²SCAN+rVV10 single point on a slab in our DFT code, with a search for lower electronic states, 2 runs (70 to 77 atoms): 79 to 135 s each on 16 vCPUs (AMD EPYC).", "optB88-vdW single point on a slab in our DFT code, with a search for lower electronic states, 2 runs (70 to 77 atoms): 260 to 1,107 s each on 16 vCPUs (AMD EPYC).", "RPBE single point on a slab in our DFT code, with a search for lower electronic states, 2 runs (70 to 77 atoms): 266 to 2,838 s each on 16 vCPUs (AMD EPYC, Intel Xeon).", "rev-vdW-DF2 force constants of an adsorbate by finite differences in our DFT code, 2 runs (77 atoms): 153 to 419 s each on 16 vCPUs (AMD EPYC, Intel Xeon)."]}